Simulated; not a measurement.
{"formula": "CsSbTeO6", "space_group": "Imma", "property": "spin–orbit splittings at the band edges", "method": {"name": "r²SCAN with spin–orbit coupling", "program": "dft", "known_error": "In our tests on 11 semiconductors with no atom heavier than tellurium, r²SCAN's split-off energies were typically 5% under the measured ones (in Carrier and Wei, arXiv:cond-mat/0403409), while its gaps are usually too narrow, and its spin splittings have had only one test against measurement (Sakano et al., arXiv:1205.3005)."}, "notes": ["The bands, and so the gap, were made self-consistent with spin–orbit coupling, with no atom moved.", "The crystal has an inversion, which with time reversal keeps every level twofold, so no band's spins are split.", "Coordinates of k are in the reciprocal axes of the conventional cell.", "The remaining notes are on the crystal's structure and ground state.", "The gap in r²SCAN is typically 20 to 30% too narrow, by our tests."], "caution": "The crystal's structure or ground state is in some doubt; see the notes after the results.", "structure": {"cell": {"a": 7.211, "b": 7.256, "c": 10.246}, "sites": [["Cs", "4e", 0, 0.25, 0.6241], ["Sb", "4c", 0.25, 0.25, 0.25], ["Te", "4a", 0, 0, 0], ["O", "4e", 0, 0.25, 0.3225], ["O", "4e", 0, 0.25, 0.9316], ["O", "16j", 0.192, 0.0509, 0.1229]], "relaxed_in": "r²SCAN", "starting_structure": "a calculated one from the Materials Project"}, "values": {"r²SCAN_gap_without_the_coupling_eV": 1.61, "r²SCAN_gap_with_the_coupling_eV": 1.62, "valence_top_at": "near k = (0.62, 0, 0)", "conduction_bottom_at": "Γ", "valence_spin_splitting_meV": 0, "valence_spin_splitting_coefficient_α_eV_Å": 0, "conduction_spin_splitting_meV": 0, "conduction_spin_splitting_coefficient_α_eV_Å": 0}, "ground_state": {"method": "r²SCAN", "program": "dft", "energy_above_hull_meV_per_atom": 0, "magnetic_order": "none"}, "notes_on_the_results": {"notes": ["Without the coupling, neither edge is a threefold level that lies clear of the other bands, so no split-off energy is given.", "The remaining notes are on the crystal's structure and ground state.", "Learned potentials relaxed some other structures of this formula and put them higher, and DFT didn't calculate them, so one may still be lower."]}, "run_times": {"this_property": ["r²SCAN+SOC single point with band energies (18 atoms, 48 k-points, with a search for the band edges over many further k-points): 20 s on 16 vCPUs (Intel Xeon)."]}}